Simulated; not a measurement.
{"formula": "BaGeS2", "space_group": "P2_1/c", "property": "Seebeck coefficient against doping and temperature", "of": {"carriers": "holes"}, "method": {"name": "Boltzmann equation at a constant relaxation time, on r²SCAN's bands with spin–orbit coupling and without rVV10", "program": "The DFT code and BoltzTraP2 26.3.1", "known_error": "In our only tests with gaps over 1 eV in r²SCAN, on three oxides and TiCoSb, whose gaps reach 2.2 eV, it fell short of all 14 measured coefficients, typically by a third. Our checks add no k-points between the lines that a note describes, so a value can occasionally be off by several times what they show, above all where many bands cross near an edge, as in a supercell."}, "notes": ["Each mass is that of one parabolic band with as many holes and the same conductivity or Seebeck coefficient.", "The values without an axis are for grains of all orientations side by side. In so low a symmetry the axes are the conductivity's principal ones, which are found anew at each doping and temperature.", "While one sign of carrier conducts, the coefficient depends on how the relaxation time changes with energy, and not on its length. The second set of values has scattering in proportion to the density of states, which in doped crystals missed measurements by more, nearly always falling short, and sometimes had the wrong sign.", "The highest power factor is sought among the dopings of 10¹⁷ to 10²¹ per cm³ that give the coefficient the carriers' own sign, and leave the Fermi level within 0.5 eV of the gap.", "Doping only moves the Fermi level in the static crystal's bands, which is crude at 10²¹ per cm³. Phonon drag and polarons are left out, and whether the crystal can be so doped or so heated isn't calculated.", "The remaining notes are on the crystal's structure and ground state.", "The gap in r²SCAN+rVV10 is typically 20 to 30% too narrow, by our tests."], "structure": {"cell": {"a": 5.904, "b": 11.855, "c": 6.196, "beta": 98.94}, "sites": [["Ba", "4e", 0.0835, 0.1156, 0.2594], ["Ge", "4e", 0.4335, 0.6381, 0.6931], ["S", "4e", 0.172, 0.124, 0.7716], ["S", "4e", 0.3894, 0.6706, 0.0699]], "relaxed_in": "r²SCAN+rVV10", "starting_structure": "a calculated one from the Open Quantum Materials Database"}, "values": {"net_doping_per_cm3": [1e+18, 1e+19, 1e+20, 1e+21], "seebeck_coefficient_microvolt_per_K": {"300 K": [560, 362, 172, 45], "600 K": [647, 449, 254, 95], "900 K": [707, 509, 313, 135]}, "seebeck_coefficient_with_scattering_by_density_of_states_microvolt_per_K": {"300 K": [524, 326, 134, -24], "600 K": [592, 394, 197, 15], "900 K": [643, 445, 248, 59]}, "seebeck_coefficient_by_axis_microvolt_per_K": {"best conducting": {"300 K": [556, 359, 169, 38], "600 K": [641, 443, 248, 87], "900 K": [700, 502, 306, 128]}, "second": {"300 K": [545, 347, 156, 58], "600 K": [632, 434, 241, 106], "900 K": [722, 524, 327, 141]}, "third": {"300 K": [590, 392, 197, 38], "600 K": [672, 474, 278, 94], "900 K": [701, 503, 308, 139]}}, "conductivity_over_relaxation_time_1e18_per_ohm_m_s": {"300 K": [0.018, 0.18, 1.8, 12], "600 K": [0.014, 0.14, 1.4, 9.1], "900 K": [0.0098, 0.098, 0.95, 7.0]}, "conductivity_over_relaxation_time_by_axis_1e18_per_ohm_m_s": {"best conducting": {"300 K": [0.023, 0.23, 2.3, 14], "600 K": [0.018, 0.18, 1.7, 11], "900 K": [0.012, 0.12, 1.1, 8.2]}, "second": {"300 K": [0.019, 0.19, 1.8, 12], "600 K": [0.013, 0.13, 1.2, 9.3], "900 K": [0.0089, 0.089, 0.87, 7.0]}, "third": {"300 K": [0.012, 0.12, 1.3, 8.6], "600 K": [0.012, 0.12, 1.2, 7.3], "900 K": [0.0087, 0.086, 0.83, 5.9]}}, "fermi_level_below_the_valence_band_top_eV": {"300 K": [-0.11, -0.05, 0.03, 0.17], "600 K": [-0.27, -0.15, -0.03, 0.14], "900 K": [-0.48, -0.3, -0.12, 0.09]}, "conductivity_mass_in_electron_masses": {"300 K": [1.6, 1.6, 1.6, 2.4], "600 K": [2.0, 2.0, 2.1, 3.1], "900 K": [2.9, 2.9, 3.0, 4.0]}, "seebeck_mass_in_electron_masses": {"300 K": [1.7, 1.7, 1.6, 1.5], "600 K": [1.6, 1.6, 1.6, 1.7], "900 K": [1.7, 1.7, 1.7, 1.8]}, "highest_power_factor_over_relaxation_time_1e10_W_per_m_K2_s": {"300 K": 5.3, "600 K": 11, "900 K": 14}, "doping_at_that_power_factor_per_cm3": {"300 K": 1e+20, "600 K": 3e+20, "900 K": 5e+20}, "seebeck_coefficient_at_that_power_factor_microvolt_per_K": {"300 K": 154, "600 K": 168, "900 K": 178}, "gap_of_these_bands_eV": 2.19}, "ground_state": {"method": "r²SCAN+rVV10", "program": "dft", "energy_above_hull_meV_per_atom": 101, "magnetic_order": "none"}, "notes_on_the_results": {"notes": ["The bands have a gap of 2.19 eV, against a gap of 2.20 eV without spin–orbit coupling.", "Within 0.3 eV of their top, the valence bands have maxima at the zone-boundary point k = (0.5, 0, 0) (one valley) and at a point near k = (0.27, 0, 0.18) (2 valleys, 0.22 eV lower). Here k is in the reciprocal axes of the conventional cell. Valleys with a barrier of under 15 meV between them count as one. Where two bands cross, the interpolation can make the crossing look like a valley.", "The sums count the calculated bands' states within 1.2 eV of the band edges, with BoltzTraP2's limit on the Fermi function's argument (fd._FD_XMAX) set to 60. For the second set, our script finds the mean squared velocity at each energy in bins of 0.005 meV, on up to eight randomly shifted k-meshes.", "BoltzTraP2 interpolated the bands from 1,080 k-points that symmetry leaves distinct, and misses further points near the edges by about 1 meV. The crystal's lattice planes lie up to 11.9 Å apart, so each k-point near a band edge was put on a line of 16 across the zone, at right angles to those planes. As a check, the sums were repeated with lines of half as many, and with a Fourier series that is smoother from one line to the next, each time with other random shifts. That changes the given tables of Seebeck coefficients and conductivities by 5% or less, with a coefficient's size taken as at least 86 μV/K and at most 500."]}, "run_times": {"this_property": ["r²SCAN single point (16 atoms, 24 k-points): 15 s on 4 vCPUs (AMD EPYC).", "r²SCAN single point (16 atoms, 84 k-points): 10 s on 16 vCPUs (AMD EPYC).", "r²SCAN single point with band energies (16 atoms, 24 k-points, bands at 77 k-points): 16 s on 16 vCPUs (Intel Xeon).", "r²SCAN single point with band energies (16 atoms, 24 k-points, bands at 11 k-points): 16 s on 4 vCPUs (AMD EPYC).", "r²SCAN+SOC single point with band energies, 3 runs (16 atoms, 24 k-points): from 14 s (bands at 33 k-points) to 2.3 min (bands at 142 k-points) on 16 vCPUs, summing to 3.8 min.", "r²SCAN+SOC single point with band energies, 4 runs (16 atoms, 24 k-points): from 4.7 min (bands at 219 k-points) to 6.7 min (bands at 218 k-points) on 16 vCPUs (Intel Xeon), summing to 23 min.", "BoltzTraP2, band interpolation and Boltzmann transport, 3 runs (16 atoms, 15 bands): from 11 s (575 irreducible k-points) to 21 s (1,080 irreducible k-points) on 4 vCPUs (AMD EPYC), summing to 51 s.", "BoltzTraP2, band interpolation and search for valleys (16 atoms, 15 bands, 211 irreducible k-points): 1 s on 4 vCPUs (AMD EPYC).", "Together these used 7.5 vCPU-hours."]}}